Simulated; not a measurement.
{"formula": "BaPt6B3", "space_group": "P1", "property": "optical response and colour of a metal", "method": {"name": "r²SCAN", "program": "dft", "known_error": "In our tests on 21 metals, its reflectance near 633 nm missed the measured one by 4 percentage points in the median, but by 19 to 28 in copper, TiN and AuAl₂, and in an earlier test by 38 in VN."}, "notes": ["The spectrum is that of independent particles, without local fields or spin–orbit coupling. The free electrons' damping isn't calculated, but taken as 0.1 eV. The transitions between bands are smeared by 0.1 eV, and their lifetimes, which would smooth peaks and dips, are left out.", "A reflectance is a flat surface's at normal incidence, and the colour is that of its mirror reflection in daylight. They and ε are means over polarisations. The film is free-standing and has that mean ε, and the sunlight is AM1.5G. The sphere is far smaller than the wavelength, and a value for a range is a mean over photon energy.", "The lowest plasmon is taken as the first energy at which ε₁ rises through zero with an ε₂ under 2, or under 5 if that zero is sharp."], "values": {"unscreened_plasma_energy_of_free_electrons_eV": 3.17, "least_unscreened_plasma_energy_over_polarisations_eV": 2.53, "polarisation_of_plasmon_and_onset": "in the direction in which the crystal conducts best", "lowest_plasmon_eV": null, "interband_onset_eV": null, "reflectance_percent": {"450 nm": 45, "550 nm": 48, "633 nm": 51, "650 nm": 51}, "permittivity_at_633_nm": {"ε1": 2.3, "ε2": 19}, "interband_ε2": {"0.5 eV": 45, "0.75 eV": 33, "1 eV": 31, "1.25 eV": 27, "1.5 eV": 24, "2 eV": 18, "3 eV": 13, "5 eV": 7.4}, "colour_CIELAB": {"L*": 75, "a*": 1, "b*": 4, "C*": 4}, "sunlight_absorbed_by_an_opaque_piece_percent": 47, "daylight_through_a_10_nm_film_percent": 27, "width_of_hyperbolic_range_eV": 0.0, "absorption_of_a_small_sphere_in_water_um2_per_um3": {"400 to 700 nm": 16, "700 to 1350 nm": 5.2}, "mean_interband_ε2_from_800_to_2500_nm": 31}, "structure": {"cell": {"a": 5.451, "b": 5.71, "c": 6.174, "alpha": 73.64, "beta": 63.64, "gamma": 77.05}, "sites": [["Ba", "1a", 0, 0, 0], ["Pt", "1a", 0.2008, 0.4881, 0.8848], ["Pt", "1a", 0.332, 0.9809, 0.4255], ["Pt", "1a", 0.4515, 0.4922, 0.3879], ["Pt", "1a", 0.6843, 0.5137, 0.885], ["Pt", "1a", 0.7259, 0.9819, 0.574], ["Pt", "1a", 0.9486, 0.4929, 0.3926], ["B", "1a", 0.055, 0.6956, 0.5818], ["B", "1a", 0.3392, 0.3198, 0.1881], ["B", "1a", 0.606, 0.3204, 0.6684]], "relaxed_in": "r²SCAN", "starting_structure": "a calculated one from the Alexandria database"}, "ground_state": {"method": "r²SCAN", "program": "dft", "energy_above_hull_meV_per_atom": 71, "magnetic_order": "none"}, "notes_on_the_results": {"notes": ["The free electrons' plasma energy is 3.17 eV (4.0 at 15° from a, 2.8 at 11° from b and 2.5 at 37° from c). The plasmon is given for light polarised in the direction in which the crystal conducts best. That polarisation's ε₁ first rises through zero at 1.91 eV, but with an ε₂ of 17 that is too damped to count as a plasmon. That polarisation has no plasmon up to 24 eV.", "For light polarised in the direction in which the crystal conducts best, the ε₂ of the transitions between bands is already over 1 at 0.3 eV, the lowest energy that is looked at, so no onset is given.", "At 633 nm, by axis, ε is −0.21 + 18i at 37° from a, 1.8 + 17i at 53° from c and 5.2 + 21i at 13° from b. Depending on the polarisation, the reflectance runs from 49 to 52%, a contrast of 3 points.", "The absorption of a small sphere of it in water has no strong, clear peak between 0.5 and 5 eV, but rises to 60 μm² per μm³ by 5 eV. The sphere's plasmon needs ε₁ near −3.5 and a small ε₂.", "From 3.03 eV to 8 eV, the highest that is looked at, ε₁ is negative for one polarisation and positive for another, and that is the widest of several such stretches. But to count as hyperbolic it has to be larger in size than ε₂ in both, and no such range is 0.05 eV wide. Within that stretch it comes nearest at 3.52 eV, where ε is −1.4 + 11i at 31° from a and 1.9 + 12i at 39° from c."]}, "run_times": {"this_property": ["r²SCAN single point with independent-particle optics (10 atoms, 420 k-points, 150 bands, k·p interpolation between the k-points): 1.9 min on 16 vCPUs (AMD EPYC)."]}}